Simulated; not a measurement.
{"formula": "FeNi2Pd5", "space_group": "Pbam", "property": "relaxed structure and formation energy", "method": {"name": "r²SCAN", "program": "dft", "known_error": "On magnetic metals in our tests, it missed measured formation enthalpies by 0.08 eV per atom and volumes by 2% on average. Its competing phases and elements may have used any of our builds. Put on one zero, their energies agreed within 0.13 meV per atom in nine of ten, but about one magnetic run in fifty ended in another state."}, "notes": ["A learned potential took the relaxation's first steps, and DFT finished it. No distortion of lower symmetry was looked for, except any that an order of spins or orbitals brings, so the crystal may be unstable against one.", "The hull is built from a list of measured and predicted phases of these elements, in the same method. Most of those were relaxed by a learned potential and then loosely by DFT, which in a few left the potential's cell as it was.", "In our tests the cohesive energies of 22 transition metals missed by 0.4 eV per atom on average, and a compound carries its elements' errors in proportion.", "The states at the Fermi level are averaged over about 0.1 eV.", "A label such as Pd1 counts that element's sites, in the structure's order.", "The formation energy is relative to ferromagnetic bcc Fe, ferromagnetic fcc Ni and fcc Pd (ferromagnetic in r²SCAN, unlike the real metal; the moments lower that metal by about 10 meV per Pd atom).", "Our list of phases has no other structure of this formula, so none was compared.", "r²SCAN puts the magnetic metals Cr, Fe and Co too low in energy beside many of their compounds, so one that has been made can seem unstable, most of all where that element is among its competing phases. In our tests, the formation energies of CoSb, Co₂P, Zr₂Co, HfCo₂, FeGe, FeSi and Cr₃Si lay about 0.1 to 0.2 eV per atom above measured ones, but those of Pt's alloys with Cr or Fe (CrPt₃, FePt, FePt₃ and Fe₃Pt) lay about as far below.", "r²SCAN can give a metal moments that are too large, or that the real one lacks, and can choose the wrong order."], "structure": {"cell": {"a": 5.333, "b": 10.682, "c": 3.837}, "sites": [["Fe", "2a", 0, 0, 0], ["Ni", "4h", 0.2369, 0.375, 0.5], ["Pd", "2c", 0, 0.5, 0], ["Pd", "4g", 0.0275, 0.7574, 0], ["Pd", "4h", 0.2292, 0.1183, 0.5]], "relaxed_in": "r²SCAN", "before_relaxation": {"source": "a calculated one from the Alexandria database", "space_group": "Pbam", "cell": {"a": 5.412, "b": 10.822, "c": 3.844}, "sites": [["Fe", "2a", 0, 0, 0], ["Ni", "4h", 0.2388, 0.375, 0.5], ["Pd", "2c", 0, 0.5, 0], ["Pd", "4g", 0.0233, 0.7566, 0], ["Pd", "4h", 0.2304, 0.1182, 0.5]]}}, "values": {"formation_energy_eV_per_atom": -0.065, "energy_above_hull_meV_per_atom": 44, "cohesive_energy_eV_per_atom": 4.37, "band_gap_eV": 0.0, "states_at_fermi_level_per_eV_per_atom": 0.62, "unenhanced_sommerfeld_coefficient_mJ_per_K2_per_mol_of_atoms": 1.47, "density_g_per_cm3": 10.72, "volume_Å3_per_atom": 13.66, "magnetic_order": "ferromagnetic", "kind_of_order_is_decided_in_this_method": true, "net_moment_μB_per_formula_unit": 6.69, "dimensions_of_bonding": 3, "is_polar": false, "nearest_neighbours_Å": {"Fe–Pd": 2.6, "Ni–Pd": 2.61}, "neighbours": {"Fe": "8 Pd (6 at 2.60 and 2 at 2.67 Å) and 4 Ni at 2.73 Å [cuboctahedron]", "Ni": "10 Pd at 2.61 to 2.77 Å and 2 Fe at 2.73 Å [cuboctahedron]", "Pd1": "4 Ni at 2.66 Å, 2 Fe at 2.67 Å and 6 Pd (4 at 2.71 and 2 at 2.75 Å) [cuboctahedron]", "Pd2": "1 Fe at 2.60 Å, 4 Ni (2 at 2.61 and 2 at 2.77 Å) and 7 Pd (2 at 2.67, 2 at 2.71 and 3 at 2.75 Å) [cuboctahedron]", "Pd3": "2 Fe at 2.60 Å, 4 Ni at 2.61 to 2.74 Å and 6 Pd (4 at 2.71 and 2 at 2.75 Å) [cuboctahedron]"}, "shortest_distances_of_other_pairs_Å": {"Ni–Ni": 3.68, "Fe–Fe": 3.84}, "lowest_mixture_of_other_formulas": [{"formula": "FeNi2Pd6", "space_group": "Fmmm", "share_of_atoms": 0.562, "formation_energy_eV_per_atom": -0.102, "structure_is_from": "OQMD"}, {"formula": "FeNiPd4", "space_group": "Cmmm", "share_of_atoms": 0.375, "formation_energy_eV_per_atom": -0.137, "structure_is_by_analogy": true}, {"formula": "Ni", "share_of_atoms": 0.062}], "energy_above_that_mixture_meV_per_atom": 44}, "run_times": {"relaxation_and_ground_state": ["The learned potential PET-OMat, first guess at the structure, which DFT may not use (16 atoms): 11 s on 4 vCPUs (AMD EPYC).", "r²SCAN single point, 2 runs (16 atoms): 31 s (48 k-points, spin-polarised) and 42 s (216 k-points, light settings) on 4 vCPUs (Intel Xeon).", "r²SCAN single point, 14 runs (spin-polarised): from 15 s (16 atoms, 216 k-points, light settings) to 3.1 min (32 atoms, 120 k-points, light settings) on 16 vCPUs, summing to 14 min.", "r²SCAN relaxation, 3 runs (16 atoms, spin-polarised, 4 steps): from 54 s (180 k-points) to 90 s (420 k-points) on 16 vCPUs (Intel Xeon), summing to 3.5 min.", "r²SCAN single point with band energies (16 atoms, 420 k-points, bands at 202 k-points, spin-polarised): 46 s on 16 vCPUs (AMD EPYC).", "Together these used 5.0 vCPU-hours."]}}